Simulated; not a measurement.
{"formula": "Na2Ba6Nb2O9(PO4)2", "space_group": "P-3m1", "property": "large polarons", "method": {"name": "r²SCAN, by Fröhlich's model and Feynman's solution of it, from the band masses, the Born charges and the vibrations at Γ", "program": "dft", "known_error": "In our tests on six simple semiconductors and halides, the electrons' coupling lay within 20% of the value that follows from measurements in five (listed by Devreese, arXiv:cond-mat/0004497) and was half of it in CuCl (whose measured phonon we took from memory), and holes, edges of d or f bands and compounds of Pb, Bi or Po weren't tested."}, "notes": ["Masses are in electron masses, at the polar phonons' energy from each band edge, and α is the Fröhlich coupling. The model leaves out short-range forces, which can trap a carrier whatever its α.", "The remaining notes are on the crystal's structure and ground state.", "In a wide-gap oxide of Ti, V, Nb, Ta, Mo or W, the gap in r²SCAN is typically 0 to 15% below the measured edge of absorption, by our tests."], "caution": "Some of these results are doubtful; see the notes after them.", "structure": {"cell": {"a": 5.821, "c": 14.571}, "sites": [["Na", "2c", 0, 0, 0.2537], ["Ba", "1a", 0, 0, 0], ["Ba", "1b", 0, 0, 0.5], ["Ba", "2d", "1/3", "2/3", 0.157], ["Ba", "2d", "1/3", "2/3", 0.681], ["Nb", "2d", "1/3", "2/3", 0.9122], ["P", "2d", "1/3", "2/3", 0.3951], ["O", "2d", "1/3", "2/3", 0.4999], ["O", "3e", 0.5, 0, 0], ["O", "6i", 0.1767, 0.8233, 0.8395], ["O", "6i", 0.1891, 0.8109, 0.3568]], "relaxed_in": "r²SCAN", "starting_structure": "a measured one from the Crystallography Open Database"}, "values": {"electron_frohlich_coupling": null, "electron_polaron_binding_meV": null, "electron_polaron_mass_m_e": null, "hole_frohlich_coupling": null, "hole_polaron_binding_meV": null, "hole_polaron_mass_m_e": null, "mean_longitudinal_polar_phonon_meV": null}, "ground_state": {"method": "r²SCAN", "program": "dft", "energy_above_hull_meV_per_atom": 0, "magnetic_order": "none"}, "notes_on_the_results": {"notes": ["A vibration at Γ is too near zero to tell whether the crystal would distort. It lies at 20i cm⁻¹, and its kinetic energy is 65% Ba and 34% O.", "ε∞ is 3.55. What follows is for the undistorted crystal, and leaves out any vibration that stays imaginary with the long wave's own field. By the others, 1/ε∞ − 1/ε₀, as a mean over directions, is 0.240. The longitudinal polar modes that screen most lie between 29 and 100 meV. One mean stands for them only roughly. Of all this, only ε∞ counts as a value.", "Electrons, at Γ: the conductivity mass is 1.8, and α uses ⟨√m⟩² = 2.3. Summed over the polar modes, α is 6.10, and with a mean phonon of 52 meV the length √(ħ/2mω) is 5.6 Å. The polaron is bound by 356 meV, and its mass is 75. With the band's anisotropy, the coupling is taken to add to the polaron's mass as α = 8.37 would in a round band. By direction and band, the masses run from about 1.2 to 15 or more, so one mass stands for them only roughly. The polaron's binding and mass are unsure, since so strongly coupled a carrier may well trap itself and hop, which a large polaron's model doesn't describe. None of these numbers for the electrons counts as a value, since the crystal may distort.", "Holes, at A: the conductivity mass is 2.9, and α uses ⟨√m⟩² = 3.7. Summed over the polar modes, α is 7.62, and with a mean phonon of 52 meV the length √(ħ/2mω) is 4.5 Å. The polaron is bound by 471 meV, and its mass is 380. With the band's anisotropy, the coupling is taken to add to the polaron's mass as α = 10.32 would in a round band. By direction and band, the masses run from about 1.7 to 19 or more, so one mass stands for them only roughly. The polaron's binding and mass are unsure, since so strongly coupled a carrier may well trap itself and hop, which a large polaron's model doesn't describe. None of these numbers for the holes counts as a value, since the crystal may distort."]}, "run_times": {"this_property": ["r²SCAN DFPT Γ-point phonons, permittivity and Born charges with their ground state (29 atoms, 36 k-points, further k-points of its own for the field's response): 62 s on 16 vCPUs (AMD EPYC).", "r²SCAN single point with band energies, 2 runs (29 atoms, 36 k-points, bands at 56 k-points): 15 s each on 16 vCPUs (AMD EPYC).", "Together these used 25 vCPU-minutes."]}}